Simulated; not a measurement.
{"formula": "Sr2La2O5", "space_group": "Cmce", "property": "electric field gradients and quadrupole couplings", "method": {"name": "r²SCAN", "program": "dft", "known_error": "In our tests on 74 crystals, 83 quadrupole couplings of various elements lay typically 10% from the measured ones, and within 25% four times in five, though small ones can be far off."}, "notes": ["The gradients are for atoms at rest. Vzz is the tensor's principal value of largest size. A coupling is the size of eQVzz/h, for the isotope's tabulated quadrupole moment Q (Stone, IAEA, INDC(NDS)-0833, 2021). A site's number counts its element's sites in the structure's order.", "The remaining notes are on the crystal's structure and ground state.", "The gap in r²SCAN is typically 20 to 30% too narrow, by our tests."], "caution": "Some of these results are doubtful; see the notes after them.", "structure": {"cell": {"a": 12.277, "b": 6.821, "c": 6.858}, "sites": [["Sr", "8d", 0.2063, 0, 0], ["La", "8f", 0, 0.1673, 0.667], ["O", "4a", 0, 0, 0], ["O", "16g", 0.13, 0.1585, 0.3481]], "relaxed_in": "r²SCAN", "starting_structure": "a calculated one from the Alexandria database"}, "values": {"sites": {"Sr": {"Vzz_1e21_V_per_m2": -11.1, "asymmetry": 0.9, "isotope": "87Sr", "quadrupole_coupling_size_MHz": 82.2, "highest_NQR_line_MHz": 12.8}, "La": {"Vzz_1e21_V_per_m2": -4.52, "asymmetry": 0.02, "Vzz_axis": "towards a neighbouring O", "isotope": "139La", "quadrupole_coupling_size_MHz": 22.5, "highest_NQR_line_MHz": 4.83}, "O1": {"Vzz_1e21_V_per_m2": -1.07, "asymmetry": 0.46, "isotope": "17O", "quadrupole_coupling_size_MHz": 0.664, "highest_NQR_line_MHz": 0.192}, "O2": {"Vzz_1e21_V_per_m2": -2.8, "asymmetry": 0.35, "isotope": "17O", "quadrupole_coupling_size_MHz": 1.74, "highest_NQR_line_MHz": 0.509}}}, "ground_state": {"method": "r²SCAN", "program": "dft", "energy_above_hull_meV_per_atom": 60, "magnetic_order": "none"}, "notes_on_the_results": {"notes": ["Among the atoms of La, Vzz lies along 2 different directions.", "Where the asymmetry is near 1, Vzz's sign and axis say little."]}, "run_times": {"this_property": ["r²SCAN single point with electric field gradients (18 atoms, 144 k-points): 19 s on 4 vCPUs (AMD EPYC)."]}}